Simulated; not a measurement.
{"formula": "ZnInGaO4", "space_group": "R3m", "property": "point defect", "of": {"defect": "B on O's site", "site": ["O", "3a", 0, 0, 0.0977]}, "method": {"name": "HSE06 supercell at one k-point, with the atoms relaxed from where r²SCAN left them after a search in PBEsol, and corrected for its size, with r²SCAN's changes of energy in a larger supercell of 175 atoms", "program": "VASP 6.6.1, with our DFT code for the band gap and the permittivities, and pydefect 0.10.1 for the correction", "known_error": "This sort of defect wasn't checked systematically, but donors' levels deeper than 0.1 eV were 0.3 eV from measured ones on average, and anion vacancies' 0.5 eV; those tests had no larger supercell and no relaxation in the hybrid. This method failed a later check on impurities of many sorts, though it would have passed without the cases in Ge. It missed 11 of 52 measured levels, and we allowed at most a fifth. With each missed one put at a band edge, it was off by 17% of the gap on average, and a guess of mid-gap by 24%. That leaves out 54 more, which it hadn't settled or hadn't been run for. Of the 33 in hosts other than Ge it missed 2, and was off by 9%, against that guess's 24%."}, "notes": ["The remaining notes are on the crystal's structure and ground state.", "The gap of an oxide of Zn, Cd, In or tetravalent Sn in r²SCAN is often half the real one."], "caution": "Some of these results are doubtful; see the notes after them.", "structure": {"cell": {"a": 3.311, "c": 25.764}, "sites": [["Zn", "3a", 0, 0, 0], ["In", "3a", 0, 0, 0.2157], ["Ga", "3a", 0, 0, 0.4316], ["O", "3a", 0, 0, 0.0977], ["O", "3a", 0, 0, 0.3553], ["O", "3a", 0, 0, 0.5074], ["O", "3a", 0, 0, 0.9235]], "relaxed_in": "r²SCAN", "starting_structure": "a calculated one from the Materials Project"}, "values": {"host_band_gap_eV": 3.03, "stable_charges": null, "transition_levels": [{"charges": "+3/+2", "above_valence_band_eV": null, "below_conduction_band_eV": null}, {"charges": "+2/+1", "above_valence_band_eV": null, "below_conduction_band_eV": null}, {"charges": "+1/0", "above_valence_band_eV": null, "below_conduction_band_eV": null}]}, "ground_state": {"method": "r²SCAN", "program": "our DFT code", "energy_above_hull_meV_per_atom": 22, "magnetic_order": "none"}, "notes_on_the_results": {"notes": ["Charges from +3 to −3 were calculated, in a supercell of 63 atoms whose images lie 9.9 Å apart. There, at one mean-value k-point, away from Γ, VASP relaxed 98 defect structures with PBEsol, and then, with r²SCAN, the best at each charge that the defect held. A relaxation stops, often at its first step in the second functional, once it is predicted to gain under 4 meV more in the first or 8 meV in the second, and that gain is counted. One that runs out of steps may have up to 50 meV left. The size correction (after Kumagai and Oba) uses a static permittivity of 9.4 to 13.0 by axis. Each of three sites of O had its own search through the charges. The numbers here are for the site O1, on which the defect costs least in PBEsol at a charge of −3. Of the four sites that O has, only three were calculated.", "VASP then relaxed the perfect cell and five of the defect's structures in HSE06, on the same lattice. The perfect cell's atoms moved by up to 0.02 Å, which gained 0.02 eV, and the defect's structures were given the same moves beforehand. The valence-band top is the perfect cell's highest level, moved by r²SCAN's step from its k-point to the true top. The gap of 3.03 eV is HSE06's by our DFT code on r²SCAN's structure, plus the 0.02 eV by which relaxing widened it at the cell's k-point.", "With r²SCAN, VASP also relaxed the states that are stable or nearly so in a larger supercell, of 175 atoms whose images lie 12.8 Å apart, and corrected them likewise. That changed their energies by +0.16 eV at +3 and +0.16 eV at +1. HSE06 wasn't run in that cell, and its energies at those charges are given the same changes.", "As the Fermi level rises through the gap, the defect's charge seems to go from +3 to +2, then +1, then 0. (+3/+2) isn't settled: at a charge of +2, no state was found that holds its electron, but with a calculated band mass of 0.23 free-electron masses that would be bound too tightly for a hydrogen-like model. (+2/+1) isn't settled: at a charge of +2, no state was found that holds its electron, but with a calculated band mass of 0.23 free-electron masses that would be bound too tightly for a hydrogen-like model. (+1/0) isn't settled: at a charge of +1, a further electron may well be held like the one before it, but this method can't show by how much. It isn't known whether the defect can turn negative.", "Counting from the valence-band top, the study from r²SCAN's energies, in HSE06's gap of 3.01 eV on r²SCAN's structure, has (+3/+2) not settled; (+2/+1) not settled; (+1/0) not settled. Not all of that study's levels are settled.", "At a charge of +3, it has 3 O at 1.38 to 1.41 Å, where O had 3 Ga at 1.91 Å (of which 3 Ga are now 2.75 to 2.87 Å away), and lies 2.1 Å off the site, and one Zn atom has moved 1.9 Å away from the defect's site.", "At a charge of +1 it can rearrange, but the best such structure that was found misses being stable by 0.30 eV where it comes nearest: it has 2 O at 1.37 Å and 1 Ga at 2.04 Å, where O had 3 Ga at 1.91 Å (of which 2 Ga are now 2.59 to 3.03 Å away), and lies 1.8 Å off the site, and one In atom has moved 0.9 Å away from the defect's site.", "In HSE06 some of the charge is in a band at a charge of +2, so that state is left out.", "The defect's own relaxation in HSE06 gained 0.05 eV at +3, 0.07 eV at +1, 0.03 eV at 0 and 0.03 eV at −1.", "The levels on the other sites are only for information, and are from r²SCAN's energies in the first supercell, counted from HSE06's valence-band top. On O4 it costs 0.83 eV less in mid-gap, and has (+3/+2) not settled; (+2/+1) not settled; (+1/0) not settled. On O2 it costs 0.06 eV more in mid-gap, and has (+3/+2) not settled; (+2/+1) not settled; (+1/0) not settled. So a lower state on another site may have been missed.", "These further numbers aren't settled. A state at a charge of +2 isn't counted, since some of the charge is in a band. If it is counted, then by HSE06's own states, at +3, +2, +1, 0 and −1, (+3/+2) lies 0.18 eV below the conduction-band bottom, (+2/+1) lies 0.13 eV inside the conduction band and (+1/0) lies 0.56 eV inside the conduction band. The energy of so spread an electron depends on the cell. At its one k-point, the perfect crystal's lowest empty level lies 0.98 eV above the conduction-band bottom, and the electron gains up to 0.18 eV by exchange with itself.", "No charge more positive than +3 was calculated, though it may reach one, so a level may be missing. At a charge of +3 it has moved so far that it is really an interstitial beside a vacancy. Only the nearest neighbours are listed, so longer bonds may be left out. An element's sites are numbered in the order in which the structure lists them.", "HSE06 often makes so wide a gap too narrow, by a few tenths of an eV or, in the widest, by over 2 eV, so levels may lie further from one edge or both than is given, and one just inside the true gap may be missed.", "This defect has settled charges or levels only in r²SCAN, so no other functional confirms them."]}, "run_times": {"this_property": ["Our DFT code, r²SCAN single point (7 atoms, 121 k-points): 4 s on 4 vCPUs (AMD EPYC).", "Our DFT code, HSE06 single point with band energies (7 atoms, 121 k-points, bands at 3 k-points): 31 s on 16 vCPUs (AMD EPYC).", "Our DFT code, r²SCAN single point with band energies (7 atoms, 432 k-points, bands at 4 k-points): 5 s on 4 vCPUs (AMD EPYC).", "Our DFT code, r²SCAN DFPT Γ-point phonons, permittivity and Born charges with their ground state (7 atoms, 256 k-points, further k-points of its own for the field's response): 15 s on 16 vCPUs (AMD EPYC).", "pydefect, finite-size charge corrections, 109 runs: 2 to 3 s each on 4 vCPUs (AMD EPYC), summing to 4.6 min.", "Its runs, timed or not, include those on the perfect crystal, and the semilocal search for the defect's structures."]}}